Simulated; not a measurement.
{"formula": "Zr2AuAl", "space_group": "P4/mmm", "property": "electric field gradients and quadrupole couplings", "method": {"name": "r²SCAN", "program": "dft", "known_error": "These runs use's own PAW data, which differ from the ground state's."}, "notes": ["The gradients are for atoms at rest. Vzz is the tensor's principal value of largest size. A coupling is the size of eQVzz/h, for the isotope's tabulated quadrupole moment Q (Stone, IAEA, INDC(NDS)-0833, 2021).", "Spin–orbit coupling is left out, which can move the gradients at and beside Au. In our tests it moved some heavy elements' by next to nothing, and Bi's in Bi₂Se₃ by over half."], "caution": "Some of these results are doubtful; see the notes after them.", "structure": {"cell": {"a": 3.071, "c": 8.182}, "sites": [["Zr", "2g", 0, 0, 0.2512], ["Au", "1c", 0.5, 0.5, 0], ["Al", "1d", 0.5, 0.5, 0.5]], "relaxed_in": "r²SCAN", "starting_structure": "a calculated one from the Alexandria database"}, "values": {"sites": {"Zr": {"Vzz_1e21_V_per_m2": 1.75, "asymmetry": 0.0, "isotope": "91Zr", "quadrupole_coupling_size_MHz": 7.46, "highest_NQR_line_MHz": 2.24}, "Au": {"Vzz_1e21_V_per_m2": -13.7, "asymmetry": 0.0, "Vzz_axis": "along c", "isotope": "197Au", "quadrupole_coupling_size_MHz": 181, "highest_NQR_line_MHz": 90.7}, "Al": {"Vzz_1e21_V_per_m2": -2.77, "asymmetry": 0.0, "isotope": "27Al", "quadrupole_coupling_size_MHz": 9.82, "highest_NQR_line_MHz": 2.95}}}, "ground_state": {"method": "r²SCAN", "program": "dft", "energy_above_hull_meV_per_atom": 54, "magnetic_order": "none"}, "notes_on_the_results": {"notes": ["By Löwdin's projections in the DFT code, Au's d orbitals hold 9.56 electrons, and dxy + dx²−y² − (dxz + dyz)/2 − dz² is +0.04, with z along the axis of Vzz. These counts move charge from anions to cations, so they compare only between sites with like neighbours, and to about 0.03 electron. A positive imbalance makes Vzz more positive, but uneven p orbitals, which aren't counted, often outweigh it.", "The gradient at Au is less sure than the known error says. Those of linear gold(I) were 11 to 38% too small, and those of square-planar gold(III) up to 1.9 mm/s off, most of all where the measured one is near zero.", "At Zr and Al, a coarser mesh of k-points may change the gradient by up to a quarter, or by 0.04 × 10²¹ V/m² where it is small."]}, "run_times": {"this_property": ["r²SCAN single point with electric field gradients (4 atoms, 12,960 k-points): 38 s on 4 vCPUs (Intel Xeon).", "r²SCAN single point with electric field gradients on a coarser k-mesh as a check (4 atoms, 5,054 k-points): 25 s on 4 vCPUs (Intel Xeon).", "r²SCAN single point (4 atoms, 2,700 k-points): 18 s on 4 vCPUs (AMD EPYC).", "Together these used 5.4 vCPU-minutes."]}}